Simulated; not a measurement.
{"fragment": "(CH3)3CN", "formula": "C4H9N", "face": "ε-TaN(10-11)", "about": "Part of a network of reactions for the thermal atomic layer deposition of TaN on itself. The slab was cut from the crystal at rev-vdW-DF2's lattice (a = 5.210, c = 2.913 Å), and is 9.2 Å thick, with its lowest 58% of atoms held and N outermost. In rev-vdW-DF2 it had the lowest surface energy of 12 endings with the film's own formula, of 4 low-index faces that aren't polar, each in its smallest cell. In rev-vdW-DF2's tests of this slab with Cl, CO and an adatom, a finer k-mesh than the energies' moved an energy of adsorption by up to 0.02 eV (0.7%), a wider cell (where the site was the same) by 0.006 eV (0.3%), and more held layers by 0.03 eV (1.1%), where the percentages are of those energies' mean size. Vibrations are taken on a rigid slab, so by the reduced mass the stretch of a bond to one of its N, other than H's, can be a quarter or more too low. The film is taken to be this form of the crystal, though it may grow in another, or be amorphous.", "method": "Plane-wave PAW DFT. rev-vdW-DF2 made the structures and vibrations, from starts that learned potentials proposed, and r²SCAN+rVV10, optB88-vdW and RPBE are single points on those structures. optB88-vdW is close kin to rev-vdW-DF2, so their agreement shows little, and RPBE has no dispersion, so it binds large fragments too weakly. A star marks what is adsorbed. Each fragment is alone in its cell on a clean face, where a film that grows is crowded and rough. Energies are electronic, with no zero-point energy unless they say so. The slab is Ta48N48, with its lowest 56 atoms held, in a cell of 1.12 nm² by 25 Å, with a dipole correction. Its k-mesh is 2×2 shifted for structures and 3×3 shifted for energies, which are extrapolated from a Gaussian smearing of 0.2 eV. Each energy had a search for lower electronic states. rev-vdW-DF2's also tested for a magnet, and the other methods have spin only where it found one. Free molecules and solids were relaxed in rev-vdW-DF2 too, in cells and meshes of their own, and each method has one cutoff for them and the slab. Atoms count as bonded within 1.22 times the sum of their covalent radii plus 0.1 Å, and hollows of different stacking aren't told apart. Wavenumbers are with the slab held still, so by the reduced mass the stretch of a bond to one of its atoms is too low, by up to about half where that atom is much the lighter.", "search": "The learned potential PET-MAD relaxed 112 starts, which were made by docking it at random sites. It then tried 96 changes to the lowest. Another learned potential relaxed 144 more starts. DFT relaxed 2 of the proposed structures.", "known_errors": ["Against 9 binding energies of H, O and small molecules on Ru, Rh and Ir, derived from measurements, the mean absolute error was 0.33 eV (29% of the mean size) in rev-vdW-DF2, 0.49 (43%) in r²SCAN+rVV10, 0.33 (29%) in optB88-vdW and 0.29 (25%) in RPBE. In rev-vdW-DF2, all of them were too strong. RPBE's error is mostly that of NH₃ and two alkanes, which it binds too weakly or not at all. In rev-vdW-DF2, 7 differences between them of over 0.2 eV (0.61 on average) were 25% off, and 100% had the right sign. So rev-vdW-DF2 missed our pass mark (0.2 eV and 25%, with differences under 50% off and 85% right in sign). Trends between faces are barely tested. No measured case had a halogen, a precursor or a large ligand, or was on Mo or a compound.", "A random 75 early fragments were searched again, about three times as hard and from another seed. In rev-vdW-DF2 that found a state over 0.1 eV lower (3% of a mean formation energy) in 6 of them, by at most 0.8 eV. The larger ones among them had had about 50 to 65 starts on PET-MAD, where later ones have 112."], "first_starts_that_became_something_else_on_PET-MAD": {"CH3C(CH3)NCH3*": 21, "cyclo[C(CH3)2CH2NH]*": 1}, "formation_energy_eV": {"reaction": "4 CH4(g) + NH3(g) → (CH3)3CN* + 5 H2(g)", "rev-vdW-DF2": 0.56, "r²SCAN+rVV10": 0.74, "optB88-vdW": 0.38, "RPBE": 2.44, "range": "2.06 eV, 200% of their mean size (0.36 eV without RPBE)", "signs": "agree"}, "in_rev-vdW-DF2": {"bonded": "N to 3 Ta", "bonds_to_the_slab_Å": {"N14–Ta(s)": [2.1, 2.27, 2.43]}, "own_bonds_Å": {"C1–C5": 1.54, "C5–C6": 1.53, "C5–C10": 1.53, "C5–N14": 1.49}, "bader_charge_e": -1.02, "bader_charges_e": {"C1": -0.01, "C5": 0.35, "C6": 0.01, "C10": 0.01, "N14": -1.34}, "work_function_eV": {"clean": 4.28, "with_it": 3.8}, "d_band_centre_of_the_bonded_atoms_when_clean_eV": 0.94, "largest_move_of_a_slab_atom_Å": 0.13, "wavenumbers_cm-1": "47 66 91 162 174 239 253 300 307 343 371 473 499 560 763 883 897 925 934 1002 1010 1159 1200 1205 1325 1340 1366 1407 1422 1424 1444 1452 1455 2848 2880 2934 2953 2962 2992 3000 3006 3023", "structure_Å": "C1 0.00 0.00 2.49; H2 -1.05 -0.01 2.16; H3 0.02 0.01 3.60; H4 0.47 0.95 2.17; C5 0.77 -1.20 1.92; C6 0.12 -2.51 2.38; H7 -0.93 -2.57 2.05; H8 0.67 -3.38 1.99; H9 0.13 -2.59 3.48; C10 2.23 -1.16 2.39; H11 2.71 -0.21 2.09; H12 2.27 -1.21 3.49; H13 2.80 -2.00 1.98; N14 0.69 -1.09 0.44; Ta(s) 2.06 -1.85 -1.20; Ta(s) -1.29 -1.80 -0.80; Ta(s) 0.76 0.77 -0.52"}, "run_times": ["a search for a fragment's poses with the learned potential PET-MAD (110 atoms): 1,052 s on 16 vCPUs (Intel Xeon).", "relaxations with a learned potential, and not DFT (110 atoms): 32 s on one shared H100.", "rev-vdW-DF2 relaxation of a slab, 3 runs (96 to 110 atoms): 72 to 4,018 s each on 16 vCPUs (AMD EPYC, Intel Xeon).", "rev-vdW-DF2 single point on a slab, with a search for lower electronic states, 3 runs (96 to 110 atoms): 51 to 3,413 s each on 16 vCPUs (Intel Xeon).", "r²SCAN+rVV10 single point on a slab, with a search for lower electronic states, 2 runs (96 to 110 atoms): 514 to 806 s each on 16 vCPUs (Intel Xeon).", "optB88-vdW single point on a slab, with a search for lower electronic states, 2 runs (96 to 110 atoms): 78 to 87 s each on 16 vCPUs (AMD EPYC).", "RPBE single point on a slab, with a search for lower electronic states, 2 runs (96 to 110 atoms): 98 to 153 s each on 16 vCPUs (AMD EPYC, Intel Xeon).", "rev-vdW-DF2 force constants of an adsorbate by finite differences in the DFT code, 3 runs (110 atoms): 557 to 3,250 s each on 16 vCPUs (AMD EPYC, Intel Xeon)."]}